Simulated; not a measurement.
{"material": "monolayer SnS₂ on AuIn₂(111)", "family": "contacts to monolayer semiconductors", "design": {"channel": "SnS2", "contact": "AuIn2", "face": null}, "system": "monolayer SnS₂ on AuIn₂(111)", "channel": "SnS₂", "contact": "AuIn₂", "contact_structure": "fluorite", "contact_face": "(111)", "method": "One unstrained sheet on a slab of the contact, relaxed in r²SCAN+rVV10 by our DFT code, with 0.1 eV of Gaussian smearing, from a structure that the learned potential PET-MAD had chosen and relaxed. The free sheet's HSE06 band edges, with spin–orbit shifts from r²SCAN in VASP, are placed by the electrostatic potential at the sheet's innermost atoms. The values are the cells' weighted mean.", "check_against_measurements": {"summary": "Against published spectra of 18 monolayers on clean conductors (such as those of Bruix et al.), hole barriers were 0.20 eV off (root mean square, and 0.64 at worst), and the change from one channel to another 0.13 eV off, while three monolayer transistors' electron barriers (Xing et al. and Liu et al.) were 0.16 to 0.63 eV under the calculated ones. The change from one contact to another is much less sure: in those spectra it was 0.23 eV off, no better than predicting no change (0.20), and in devices, mostly of thicker flakes that were calculated as one sheet, it was 0.34 eV off against 0.42, a gain that rests on one laboratory's series, with only 5 of 14 large calculated changes measured at half their size or more. One more measured contact gave no result, as its relaxation didn't settle. A later comparison, with one spectrum each of MoSSe, WSSe, PtTe₂, phosphorene, arsenene and PbI₂ (such as that of Sakano et al.), was worse: their hole barriers were 0.38 eV off (0.73 for phosphorene), and a change of channel 0.41 eV, against 0.73 for predicting none. Beyond those, only the dichalcogenides of Mo and W, PtSe₂, InSe and GaSe were compared. The other properties, the metallic compounds and most of the other contacts weren't.", "properties": {"electron barrier": {"bar": "missed, with an error of 0.23 eV in a change of contact in spectra, against 0.20 for predicting no change, though it met the bar in devices and, over all the spectra, for a change of channel", "least_change_taken_as_resolved": "0.45 eV"}, "hole barrier": {"bar": "missed, with an error of 0.23 eV in a change of contact in spectra, against 0.20 for predicting no change, though it met the bar in devices and, over all the spectra, for a change of channel", "least_change_taken_as_resolved": "0.45 eV"}}, "failed": {"a barrier's change between two contacts, against spectra": "an error in a change of 0.23 eV, against a bar of 0.40 and 0.20 for predicting no change, though it beat that against devices"}}, "limits": "This is an ideal, clean and static contact to an undoped sheet, unlike a metal that is evaporated straight onto one. The free sheet's edges are moved rigidly, which leaves out the contact's screening of the gap and the mixing of their states. Barriers read from transistors can be far lower. Only pure Fe, Co and Ni have spin, and no charge density wave is looked for, though a contact's free top layer can relax into one. The sheet can shift one thin slab's work function by up to about 0.3 eV.", "caution": "Some of these results are doubtful; see the notes after them.", "definitions": "The electron barrier is the sheet's conduction edge less the Fermi level, and the hole barrier the Fermi level less its valence edge. The spacing is between the two facing planes of atoms. The work of separation parts the two without letting either relax.", "free_sheet": {"structure": "1T", "lattice_A": [3.655, 3.655], "ionisation_energy_eV": 7.399, "electron_affinity_eV": 4.935}, "values": {"electron_barrier_eV": 0.206, "hole_barrier_eV": 2.258, "work_function_of_slab_underside_eV": 4.231, "vacuum_level_change_on_adding_sheet_eV": 0.913, "rigid_work_of_separation_J_per_m2": 0.643, "spacing_between_outer_planes_A": 2.382}, "cells": [{"contact_thickness": "9 planes", "contact_strains": [-0.0036, -0.0036], "area_A2": 219.84, "weight": 0.5, "values": {"electron_barrier_eV": 0.209, "hole_barrier_eV": 2.254, "work_function_of_slab_underside_eV": 4.205, "vacuum_level_change_on_adding_sheet_eV": 0.946, "rigid_work_of_separation_J_per_m2": 0.651, "spacing_between_outer_planes_A": 2.372}, "largest_force_eV_per_A": 0.033, "structure_from_learned_potential": {"cell_A": [[-1.828, -15.827, 0.0], [12.793, -9.496, 0.0], [0.0, 0.0, 29.283]], "symbols": ["Sn", "S", "S", "Sn", "S", "S", "Sn", "S", "S", "Sn", "S", "S", "Sn", "S", "S", "Sn", "S", "S", "Sn", "S", "S", "Sn", "S", "S", "Sn", "S", "S", "Sn", "S", "S", "Sn", "S", "S", "Sn", "S", "S", "Sn", "S", "S", "Sn", "S", "S", "Sn", "S", "S", "Sn", "S", "S", "Sn", "S", "S", "Sn", "S", "S", "Sn", "S", "S", "In", "In", "In", "In", "In", "In", "In", "In", "In", "In", "In", "In", "Au", "Au", "Au", "Au", "Au", "Au", "Au", "Au", "Au", "Au", "Au", "Au", "In", "In", "In", "In", "In", "In", "In", "In", "In", "In", "In", "In", "In", "In", "In", "In", "In", "In", "In", "In", "In", "In", "In", "In", "Au", "Au", "Au", "Au", "Au", "Au", "Au", "Au", "Au", "Au", "Au", "Au", "In", "In", "In", "In", "In", "In", "In", "In", "In", "In", "In", "In", "In", "In", "In", "In", "In", "In", "In", "In", "In", "In", "In", "In", "Au", "Au", "Au", "Au", "Au", "Au", "Au", "Au", "Au", "Au", "Au", "Au", "In", "In", "In", "In", "In", "In", "In", "In", "In", "In", "In", "In"], "positions_A": [[2.241, -31.994, 20.7], [2.192, -29.912, 22.203], [4.077, -30.899, 19.24], [0.42, -28.827, 20.704], [0.379, -26.708, 22.128], [2.278, -27.804, 19.197], [-1.429, -25.624, 20.66], [-1.405, -23.511, 22.094], [0.413, -24.62, 19.101], [7.674, -35.118, 20.678], [7.729, -33.032, 22.172], [9.526, -34.034, 19.133], [5.866, -31.954, 20.775], [5.872, -29.878, 22.283], [7.665, -30.875, 19.234], [4.053, -28.827, 20.812], [4.005, -26.692, 22.229], [5.854, -27.791, 19.278], [2.227, -25.654, 20.692], [2.192, -23.514, 22.081], [4.046, -24.661, 19.146], [0.386, -22.462, 20.581], [0.406, -20.369, 22.052], [2.211, -21.445, 19.04], [-1.452, -19.318, 20.649], [-1.435, -17.214, 22.117], [0.357, -18.262, 19.075], [9.518, -31.936, 20.7], [9.562, -29.853, 22.189], [11.306, -30.898, 19.102], [7.678, -28.81, 20.805], [7.685, -26.674, 22.224], [9.448, -27.78, 19.183], [5.836, -25.672, 20.757], [5.816, -23.508, 22.13], [7.629, -24.642, 19.165], [4.014, -22.497, 20.597], [4.013, -20.382, 22.056], [5.857, -21.429, 19.093], [2.218, -19.326, 20.558], [2.212, -17.258, 22.089], [4.076, -18.233, 19.094], [0.403, -16.184, 20.645], [0.375, -14.076, 22.094], [2.263, -15.12, 19.138], [-1.447, -12.996, 20.653], [-1.433, -10.87, 22.084], [0.428, -11.952, 19.127], [9.498, -25.68, 20.705], [9.498, -23.524, 22.102], [11.315, -24.634, 19.124], [7.651, -22.496, 20.668], [7.674, -20.363, 22.103], [9.49, -21.41, 19.121], [5.846, -19.309, 20.644], [5.864, -17.244, 22.174], [7.693, -18.186, 19.155], [0.004, 0.006, 16.518], [-0.906, -7.917, 16.556], [1.83, -4.223, 16.656], [0.909, -12.133, 16.487], [3.655, -8.435, 16.625], [6.394, -4.742, 16.646], [2.733, -16.355, 16.62], [5.465, -12.652, 16.616], [8.232, -8.947, 16.607], [7.309, -16.9, 16.606], [10.066, -13.188, 16.624], [9.14, -21.101, 16.483], [4.26, -3.165, 15.61], [3.352, -11.053, 15.601], [6.095, -7.367, 15.616], [5.163, -15.3, 15.641], [7.93, -11.592, 15.658], [8.84, -23.743, 15.571], [6.989, -19.524, 15.587], [9.748, -15.838, 15.63], [-0.283, -2.65, 15.611], [-1.219, -10.544, 15.556], [1.535, -6.855, 15.605], [0.615, -14.774, 15.572], [2.132, -1.583, 14.657], [1.218, -9.496, 14.657], [3.96, -5.803, 14.657], [3.046, -13.717, 14.657], [5.787, -10.024, 14.657], [8.529, -6.331, 14.657], [4.874, -17.938, 14.657], [7.615, -14.245, 14.657], [10.356, -10.552, 14.657], [9.443, -18.465, 14.657], [-0.609, -5.276, 14.657], [-1.523, -13.19, 14.657], [10.661, -7.914, 12.744], [9.747, -15.828, 12.744], [-0.305, -2.638, 12.744], [-1.218, -10.552, 12.744], [1.523, -6.859, 12.744], [4.264, -3.166, 12.744], [0.609, -14.772, 12.744], [3.351, -11.079, 12.744], [6.092, -7.386, 12.744], [5.178, -15.3, 12.744], [7.92, -11.607, 12.744], [7.006, -19.521, 12.744], [2.132, -1.583, 11.77], [1.218, -9.496, 11.77], [3.96, -5.803, 11.77], [3.046, -13.717, 11.77], [5.787, -10.024, 11.77], [8.529, -6.331, 11.77], [4.874, -17.938, 11.77], [7.615, -14.245, 11.77], [10.356, -10.552, 11.77], [9.443, -18.465, 11.77], [-0.609, -5.276, 11.77], [-1.523, -13.19, 11.77], [0.0, 0.0, 10.763], [-0.914, -7.914, 10.763], [1.828, -4.221, 10.763], [0.914, -12.134, 10.763], [3.655, -8.441, 10.763], [6.397, -4.748, 10.763], [2.741, -16.355, 10.763], [5.483, -12.662, 10.763], [8.224, -8.969, 10.763], [7.31, -16.883, 10.763], [10.052, -13.19, 10.763], [9.138, -21.103, 10.763], [6.701, -22.158, 8.883], [7.615, -14.245, 8.883], [10.356, -10.552, 8.883], [9.443, -18.465, 8.883], [-0.609, -5.276, 8.883], [2.132, -1.583, 8.883], [-1.523, -13.19, 8.883], [1.218, -9.496, 8.883], [3.96, -5.803, 8.883], [3.046, -13.717, 8.883], [5.787, -10.024, 8.883], [4.874, -17.938, 8.883], [0.0, 0.0, 7.855], [-0.914, -7.914, 7.855], [1.828, -4.221, 7.855], [0.914, -12.134, 7.855], [3.655, -8.441, 7.855], [6.397, -4.748, 7.855], [2.741, -16.355, 7.855], [5.483, -12.662, 7.855], [8.224, -8.969, 7.855], [7.31, -16.883, 7.855], [10.052, -13.19, 7.855], [9.138, -21.103, 7.855], [10.661, -7.914, 7.0], [9.747, -15.828, 7.0], [-0.305, -2.638, 7.0], [-1.218, -10.552, 7.0], [1.523, -6.859, 7.0], [4.264, -3.166, 7.0], [0.609, -14.772, 7.0], [3.351, -11.079, 7.0], [6.092, -7.386, 7.0], [5.178, -15.3, 7.0], [7.92, -11.607, 7.0], [7.006, -19.521, 7.0]]}, "structure_after_dft": {"cell_A": [[-1.828, -15.827, 0.0], [12.793, -9.496, 0.0], [0.0, 0.0, 29.283]], "symbols": ["Sn", "S", "S", "Sn", "S", "S", "Sn", "S", "S", "Sn", "S", "S", "Sn", "S", "S", "Sn", "S", "S", "Sn", "S", "S", "Sn", "S", "S", "Sn", "S", "S", "Sn", "S", "S", "Sn", "S", "S", "Sn", "S", "S", "Sn", "S", "S", "Sn", "S", "S", "Sn", "S", "S", "Sn", "S", "S", "Sn", "S", "S", "Sn", "S", "S", "Sn", "S", "S", "In", "In", "In", "In", "In", "In", "In", "In", "In", "In", "In", "In", "Au", "Au", "Au", "Au", "Au", "Au", "Au", "Au", "Au", "Au", "Au", "Au", "In", "In", "In", "In", "In", "In", "In", "In", "In", "In", "In", "In", "In", "In", "In", "In", "In", "In", "In", "In", "In", "In", "In", "In", "Au", "Au", "Au", "Au", "Au", "Au", "Au", "Au", "Au", "Au", "Au", "Au", "In", "In", "In", "In", "In", "In", "In", "In", "In", "In", "In", "In", "In", "In", "In", "In", "In", "In", "In", "In", "In", "In", "In", "In", "Au", "Au", "Au", "Au", "Au", "Au", "Au", "Au", "Au", "Au", "Au", "Au", "In", "In", "In", "In", "In", "In", "In", "In", "In", "In", "In", "In"], "positions_A": [[2.246, -31.997, 20.52], [2.209, -29.953, 22.062], [4.108, -30.888, 19.104], [0.414, -28.841, 20.591], [0.427, -26.716, 21.996], [2.289, -27.85, 19.036], [-1.42, -25.626, 20.55], [-1.363, -23.466, 21.928], [0.399, -24.655, 18.9], [7.692, -35.116, 20.593], [7.756, -32.985, 22.049], [9.521, -34.035, 18.985], [5.878, -31.953, 20.642], [5.878, -29.877, 22.149], [7.658, -30.849, 19.097], [4.052, -28.834, 20.686], [3.991, -26.683, 22.064], [5.845, -27.8, 19.155], [2.225, -25.661, 20.5], [2.199, -23.5, 21.856], [4.049, -24.688, 18.945], [0.392, -22.467, 20.354], [0.419, -20.366, 21.811], [2.214, -21.442, 18.792], [-1.458, -19.313, 20.433], [-1.443, -17.248, 21.948], [0.343, -18.243, 18.847], [9.528, -31.93, 20.542], [9.588, -29.833, 22.012], [11.289, -30.892, 18.888], [7.675, -28.801, 20.674], [7.656, -26.666, 22.083], [9.4, -27.755, 19.01], [5.827, -25.668, 20.599], [5.764, -23.497, 21.953], [7.615, -24.642, 19.002], [4.019, -22.494, 20.367], [3.999, -20.379, 21.818], [5.89, -21.424, 18.883], [2.219, -19.323, 20.317], [2.224, -17.298, 21.886], [4.096, -18.21, 18.873], [0.396, -16.187, 20.48], [0.397, -14.131, 22.002], [2.272, -15.104, 18.963], [-1.446, -12.996, 20.609], [-1.409, -10.844, 22.024], [0.415, -11.967, 19.005], [9.492, -25.667, 20.578], [9.448, -23.535, 22.016], [11.293, -24.599, 18.977], [7.649, -22.481, 20.539], [7.639, -20.33, 21.97], [9.52, -21.406, 19.002], [5.858, -19.302, 20.438], [5.861, -17.254, 21.995], [7.746, -18.156, 18.989], [0.001, -0.018, 16.512], [-0.894, -7.9, 16.551], [1.837, -4.244, 16.706], [0.921, -12.137, 16.487], [3.681, -8.418, 16.638], [6.358, -4.727, 16.666], [2.738, -16.389, 16.63], [5.46, -12.65, 16.634], [8.214, -8.955, 16.608], [7.3, -16.901, 16.608], [10.079, -13.191, 16.668], [9.126, -21.096, 16.483], [4.242, -3.172, 15.613], [3.35, -11.046, 15.613], [6.104, -7.358, 15.622], [5.152, -15.298, 15.662], [7.937, -11.604, 15.69], [8.839, -23.744, 15.593], [6.977, -19.53, 15.607], [9.739, -15.846, 15.645], [-0.277, -2.666, 15.625], [-1.22, -10.548, 15.584], [1.541, -6.863, 15.612], [0.614, -14.778, 15.595], [2.132, -1.583, 14.775], [1.218, -9.496, 14.775], [3.96, -5.803, 14.775], [3.046, -13.717, 14.775], [5.787, -10.024, 14.775], [8.529, -6.331, 14.775], [4.874, -17.938, 14.775], [7.615, -14.245, 14.775], [10.356, -10.552, 14.775], [9.443, -18.465, 14.775], [-0.609, -5.276, 14.775], [-1.523, -13.19, 14.775], [10.661, -7.914, 12.782], [9.747, -15.828, 12.782], [-0.305, -2.638, 12.782], [-1.218, -10.552, 12.782], [1.523, -6.859, 12.782], [4.264, -3.166, 12.782], [0.609, -14.772, 12.782], [3.351, -11.079, 12.782], [6.092, -7.386, 12.782], [5.178, -15.3, 12.782], [7.92, -11.607, 12.782], [7.006, -19.521, 12.782], [2.132, -1.583, 11.893], [1.218, -9.496, 11.893], [3.96, -5.803, 11.893], [3.046, -13.717, 11.893], [5.787, -10.024, 11.893], [8.529, -6.331, 11.893], [4.874, -17.938, 11.893], [7.615, -14.245, 11.893], [10.356, -10.552, 11.893], [9.443, -18.465, 11.893], [-0.609, -5.276, 11.893], [-1.523, -13.19, 11.893], [0.0, 0.0, 10.861], [-0.914, -7.914, 10.861], [1.828, -4.221, 10.861], [0.914, -12.134, 10.861], [3.655, -8.441, 10.861], [6.397, -4.748, 10.861], [2.741, -16.355, 10.861], [5.483, -12.662, 10.861], [8.224, -8.969, 10.861], [7.31, -16.883, 10.861], [10.052, -13.19, 10.861], [9.138, -21.103, 10.861], [6.701, -22.158, 9.005], [7.615, -14.245, 9.005], [10.356, -10.552, 9.005], [9.443, -18.465, 9.005], [-0.609, -5.276, 9.005], [2.132, -1.583, 9.005], [-1.523, -13.19, 9.005], [1.218, -9.496, 9.005], [3.96, -5.803, 9.005], [3.046, -13.717, 9.005], [5.787, -10.024, 9.005], [4.874, -17.938, 9.005], [0.0, 0.0, 8.038], [-0.914, -7.914, 8.038], [1.828, -4.221, 8.038], [0.914, -12.134, 8.038], [3.655, -8.441, 8.038], [6.397, -4.748, 8.038], [2.741, -16.355, 8.038], [5.483, -12.662, 8.038], [8.224, -8.969, 8.038], [7.31, -16.883, 8.038], [10.052, -13.19, 8.038], [9.138, -21.103, 8.038], [10.661, -7.914, 7.069], [9.747, -15.828, 7.069], [-0.305, -2.638, 7.069], [-1.218, -10.552, 7.069], [1.523, -6.859, 7.069], [4.264, -3.166, 7.069], [0.609, -14.772, 7.069], [3.351, -11.079, 7.069], [6.092, -7.386, 7.069], [5.178, -15.3, 7.069], [7.92, -11.607, 7.069], [7.006, -19.521, 7.069]]}}, {"contact_thickness": "12 planes", "contact_strains": [-0.0036, -0.0036], "area_A2": 219.84, "weight": 0.5, "values": {"electron_barrier_eV": 0.202, "hole_barrier_eV": 2.261, "work_function_of_slab_underside_eV": 4.257, "vacuum_level_change_on_adding_sheet_eV": 0.879, "rigid_work_of_separation_J_per_m2": 0.635, "spacing_between_outer_planes_A": 2.391}, "largest_force_eV_per_A": 0.04, "structure_from_learned_potential": {"cell_A": [[-1.828, -15.827, 0.0], [12.793, -9.496, 0.0], [0.0, 0.0, 33.103]], "symbols": ["Sn", "S", "S", "Sn", "S", "S", "Sn", "S", "S", "Sn", "S", "S", "Sn", "S", "S", "Sn", "S", "S", "Sn", "S", "S", "Sn", "S", "S", "Sn", "S", "S", "Sn", "S", "S", "Sn", "S", "S", "Sn", "S", "S", "Sn", "S", "S", "Sn", "S", "S", "Sn", "S", "S", "Sn", "S", "S", "Sn", "S", "S", "Sn", "S", "S", "Sn", "S", "S", "In", "In", "In", "In", "In", "In", "In", "In", "In", "In", "In", "In", "Au", "Au", "Au", "Au", "Au", "Au", "Au", "Au", "Au", "Au", "Au", "Au", "In", "In", "In", "In", "In", "In", "In", "In", "In", "In", "In", "In", "In", "In", "In", "In", "In", "In", "In", "In", "In", "In", "In", "In", "Au", "Au", "Au", "Au", "Au", "Au", "Au", "Au", "Au", "Au", "Au", "Au", "In", "In", "In", "In", "In", "In", "In", "In", "In", "In", "In", "In", "In", "In", "In", "In", "In", "In", "In", "In", "In", "In", "In", "In", "Au", "Au", "Au", "Au", "Au", "Au", "Au", "Au", "Au", "Au", "Au", "Au", "In", "In", "In", "In", "In", "In", "In", "In", "In", "In", "In", "In", "In", "In", "In", "In", "In", "In", "In", "In", "In", "In", "In", "In", "Au", "Au", "Au", "Au", "Au", "Au", "Au", "Au", "Au", "Au", "Au", "Au", "In", "In", "In", "In", "In", "In", "In", "In", "In", "In", "In", "In"], "positions_A": [[2.242, -31.994, 24.518], [2.189, -29.914, 26.022], [4.078, -30.898, 23.058], [0.418, -28.83, 24.519], [0.376, -26.711, 25.945], [2.278, -27.806, 23.014], [-1.43, -25.624, 24.476], [-1.406, -23.51, 25.91], [0.411, -24.621, 22.916], [7.675, -35.115, 24.493], [7.732, -33.031, 25.989], [9.527, -34.031, 22.947], [5.868, -31.953, 24.594], [5.872, -29.878, 26.103], [7.664, -30.871, 23.052], [4.051, -28.828, 24.632], [4.001, -26.693, 26.048], [5.851, -27.791, 23.098], [2.223, -25.656, 24.51], [2.189, -23.514, 25.897], [4.042, -24.663, 22.963], [0.383, -22.462, 24.397], [0.406, -20.367, 25.866], [2.209, -21.445, 22.854], [-1.454, -19.314, 24.466], [-1.439, -17.21, 25.934], [0.355, -18.259, 22.89], [9.518, -31.933, 24.516], [9.562, -29.85, 26.007], [11.305, -30.894, 22.917], [7.677, -28.808, 24.625], [7.682, -26.67, 26.043], [9.444, -27.778, 23.0], [5.832, -25.671, 24.576], [5.812, -23.506, 25.948], [7.623, -24.64, 22.979], [4.012, -22.498, 24.414], [4.011, -20.382, 25.87], [5.855, -21.427, 22.908], [2.218, -19.325, 24.372], [2.211, -17.259, 25.905], [4.079, -18.232, 22.91], [0.401, -16.183, 24.463], [0.372, -14.075, 25.91], [2.262, -15.122, 22.953], [-1.449, -12.996, 24.467], [-1.434, -10.87, 25.898], [0.427, -11.953, 22.942], [9.494, -25.676, 24.521], [9.496, -23.521, 25.918], [11.312, -24.635, 22.938], [7.648, -22.494, 24.486], [7.676, -20.361, 25.919], [9.487, -21.408, 22.936], [5.847, -19.31, 24.462], [5.866, -17.244, 25.992], [7.693, -18.183, 22.97], [0.008, -0.001, 20.339], [-0.903, -7.915, 20.377], [1.835, -4.226, 20.49], [0.914, -12.134, 20.309], [3.66, -8.434, 20.452], [6.393, -4.743, 20.476], [2.737, -16.361, 20.446], [5.468, -12.653, 20.438], [8.232, -8.95, 20.43], [7.31, -16.902, 20.428], [10.07, -13.19, 20.45], [9.14, -21.103, 20.305], [4.261, -3.168, 19.434], [3.356, -11.052, 19.426], [6.098, -7.367, 19.441], [5.165, -15.3, 19.468], [7.934, -11.596, 19.485], [8.844, -23.746, 19.396], [6.988, -19.527, 19.413], [9.748, -15.839, 19.455], [-0.278, -2.656, 19.437], [-1.217, -10.546, 19.382], [1.539, -6.855, 19.43], [0.619, -14.776, 19.398], [2.132, -1.583, 18.498], [1.218, -9.496, 18.498], [3.96, -5.803, 18.498], [3.046, -13.717, 18.498], [5.787, -10.024, 18.498], [8.529, -6.331, 18.498], [4.874, -17.938, 18.498], [7.615, -14.245, 18.498], [10.356, -10.552, 18.498], [9.443, -18.465, 18.498], [-0.609, -5.276, 18.498], [-1.523, -13.19, 18.498], [10.661, -7.914, 16.566], [9.747, -15.828, 16.566], [-0.305, -2.638, 16.566], [-1.218, -10.552, 16.566], [1.523, -6.859, 16.566], [4.264, -3.166, 16.566], [0.609, -14.772, 16.566], [3.351, -11.079, 16.566], [6.092, -7.386, 16.566], [5.178, -15.3, 16.566], [7.92, -11.607, 16.566], [7.006, -19.521, 16.566], [2.132, -1.583, 15.623], [1.218, -9.496, 15.623], [3.96, -5.803, 15.623], [3.046, -13.717, 15.623], [5.787, -10.024, 15.623], [8.529, -6.331, 15.623], [4.874, -17.938, 15.623], [7.615, -14.245, 15.623], [10.356, -10.552, 15.623], [9.443, -18.465, 15.623], [-0.609, -5.276, 15.623], [-1.523, -13.19, 15.623], [0.0, 0.0, 14.608], [-0.914, -7.914, 14.608], [1.828, -4.221, 14.608], [0.914, -12.134, 14.608], [3.655, -8.441, 14.608], [6.397, -4.748, 14.608], [2.741, -16.355, 14.608], [5.483, -12.662, 14.608], [8.224, -8.969, 14.608], [7.31, -16.883, 14.608], [10.052, -13.19, 14.608], [9.138, -21.103, 14.608], [6.701, -22.158, 12.76], [7.615, -14.245, 12.76], [10.356, -10.552, 12.76], [9.443, -18.465, 12.76], [-0.609, -5.276, 12.76], [2.132, -1.583, 12.76], [-1.523, -13.19, 12.76], [1.218, -9.496, 12.76], [3.96, -5.803, 12.76], [3.046, -13.717, 12.76], [5.787, -10.024, 12.76], [4.874, -17.938, 12.76], [0.0, 0.0, 11.757], [-0.914, -7.914, 11.757], [1.828, -4.221, 11.757], [0.914, -12.134, 11.757], [3.655, -8.441, 11.757], [6.397, -4.748, 11.757], [2.741, -16.355, 11.757], [5.483, -12.662, 11.757], [8.224, -8.969, 11.757], [7.31, -16.883, 11.757], [10.052, -13.19, 11.757], [9.138, -21.103, 11.757], [10.661, -7.914, 10.77], [9.747, -15.828, 10.77], [-0.305, -2.638, 10.77], [-1.218, -10.552, 10.77], [1.523, -6.859, 10.77], [4.264, -3.166, 10.77], [0.609, -14.772, 10.77], [3.351, -11.079, 10.77], [6.092, -7.386, 10.77], [5.178, -15.3, 10.77], [7.92, -11.607, 10.77], [7.006, -19.521, 10.77], [6.397, -4.748, 8.885], [5.483, -12.662, 8.885], [8.224, -8.969, 8.885], [7.31, -16.883, 8.885], [10.052, -13.19, 8.885], [0.0, 0.0, 8.885], [9.138, -21.103, 8.885], [-0.914, -7.914, 8.885], [1.828, -4.221, 8.885], [0.914, -12.134, 8.885], [3.655, -8.441, 8.885], [2.741, -16.355, 8.885], [10.661, -7.914, 7.854], [9.747, -15.828, 7.854], [-0.305, -2.638, 7.854], [-1.218, -10.552, 7.854], [1.523, -6.859, 7.854], [4.264, -3.166, 7.854], [0.609, -14.772, 7.854], [3.351, -11.079, 7.854], [6.092, -7.386, 7.854], [5.178, -15.3, 7.854], [7.92, -11.607, 7.854], [7.006, -19.521, 7.854], [6.701, -22.158, 7.0], [7.615, -14.245, 7.0], [10.356, -10.552, 7.0], [9.443, -18.465, 7.0], [-0.609, -5.276, 7.0], [2.132, -1.583, 7.0], [-1.523, -13.19, 7.0], [1.218, -9.496, 7.0], [3.96, -5.803, 7.0], [3.046, -13.717, 7.0], [5.787, -10.024, 7.0], [4.874, -17.938, 7.0]]}, "structure_after_dft": {"cell_A": [[-1.828, -15.827, 0.0], [12.793, -9.496, 0.0], [0.0, 0.0, 33.103]], "symbols": ["Sn", "S", "S", "Sn", "S", "S", "Sn", "S", "S", "Sn", "S", "S", "Sn", "S", "S", "Sn", "S", "S", "Sn", "S", "S", "Sn", "S", "S", "Sn", "S", "S", "Sn", "S", "S", "Sn", "S", "S", "Sn", "S", "S", "Sn", "S", "S", "Sn", "S", "S", "Sn", "S", "S", "Sn", "S", "S", "Sn", "S", "S", "Sn", "S", "S", "Sn", "S", "S", "In", "In", "In", "In", "In", "In", "In", "In", "In", "In", "In", "In", "Au", "Au", "Au", "Au", "Au", "Au", "Au", "Au", "Au", "Au", "Au", "Au", "In", "In", "In", "In", "In", "In", "In", "In", "In", "In", "In", "In", "In", "In", "In", "In", "In", "In", "In", "In", "In", "In", "In", "In", "Au", "Au", "Au", "Au", "Au", "Au", "Au", "Au", "Au", "Au", "Au", "Au", "In", "In", "In", "In", "In", "In", "In", "In", "In", "In", "In", "In", "In", "In", "In", "In", "In", "In", "In", "In", "In", "In", "In", "In", "Au", "Au", "Au", "Au", "Au", "Au", "Au", "Au", "Au", "Au", "Au", "Au", "In", "In", "In", "In", "In", "In", "In", "In", "In", "In", "In", "In", "In", "In", "In", "In", "In", "In", "In", "In", "In", "In", "In", "In", "Au", "Au", "Au", "Au", "Au", "Au", "Au", "Au", "Au", "Au", "Au", "Au", "In", "In", "In", "In", "In", "In", "In", "In", "In", "In", "In", "In"], "positions_A": [[2.248, -31.997, 24.356], [2.197, -29.954, 25.903], [4.11, -30.882, 22.955], [0.417, -28.842, 24.417], [0.418, -26.715, 25.818], [2.299, -27.854, 22.879], [-1.419, -25.624, 24.364], [-1.363, -23.471, 25.748], [0.404, -24.654, 22.723], [7.689, -35.111, 24.409], [7.76, -32.995, 25.882], [9.523, -34.022, 22.814], [5.877, -31.949, 24.49], [5.878, -29.878, 26.007], [7.653, -30.842, 22.946], [4.052, -28.835, 24.541], [3.986, -26.677, 25.911], [5.841, -27.804, 23.011], [2.226, -25.661, 24.332], [2.196, -23.495, 25.681], [4.051, -24.695, 22.779], [0.39, -22.464, 24.173], [0.419, -20.367, 25.634], [2.213, -21.442, 22.608], [-1.46, -19.312, 24.26], [-1.44, -17.245, 25.773], [0.341, -18.243, 22.668], [9.526, -31.925, 24.375], [9.594, -29.835, 25.851], [11.282, -30.888, 22.714], [7.672, -28.8, 24.526], [7.658, -26.658, 25.929], [9.387, -27.758, 22.85], [5.823, -25.67, 24.443], [5.766, -23.489, 25.78], [7.604, -24.647, 22.84], [4.016, -22.494, 24.189], [3.996, -20.379, 25.64], [5.883, -21.423, 22.704], [2.218, -19.322, 24.137], [2.219, -17.298, 25.711], [4.097, -18.204, 22.698], [0.396, -16.189, 24.3], [0.384, -14.124, 25.812], [2.278, -15.109, 22.794], [-1.448, -12.996, 24.408], [-1.41, -10.852, 25.827], [0.423, -11.969, 22.83], [9.487, -25.669, 24.408], [9.457, -23.524, 25.827], [11.288, -24.609, 22.804], [7.644, -22.482, 24.357], [7.641, -20.332, 25.786], [9.511, -21.402, 22.826], [5.855, -19.3, 24.263], [5.856, -17.259, 25.833], [7.742, -18.142, 22.824], [0.001, -0.016, 20.323], [-0.897, -7.899, 20.365], [1.835, -4.241, 20.518], [0.919, -12.137, 20.3], [3.678, -8.422, 20.451], [6.359, -4.731, 20.476], [2.744, -16.388, 20.447], [5.456, -12.651, 20.448], [8.213, -8.958, 20.425], [7.305, -16.902, 20.421], [10.079, -13.188, 20.484], [9.127, -21.099, 20.295], [4.242, -3.172, 19.384], [3.347, -11.046, 19.391], [6.104, -7.36, 19.396], [5.152, -15.3, 19.433], [7.935, -11.604, 19.456], [8.839, -23.745, 19.377], [6.978, -19.531, 19.386], [9.739, -15.846, 19.418], [-0.277, -2.664, 19.4], [-1.222, -10.549, 19.372], [1.54, -6.864, 19.387], [0.614, -14.777, 19.379], [2.132, -1.583, 18.545], [1.218, -9.496, 18.545], [3.96, -5.803, 18.545], [3.046, -13.717, 18.545], [5.787, -10.024, 18.545], [8.529, -6.331, 18.545], [4.874, -17.938, 18.545], [7.615, -14.245, 18.545], [10.356, -10.552, 18.545], [9.443, -18.465, 18.545], [-0.609, -5.276, 18.545], [-1.523, -13.19, 18.545], [10.661, -7.914, 16.578], [9.747, -15.828, 16.578], [-0.305, -2.638, 16.578], [-1.218, -10.552, 16.578], [1.523, -6.859, 16.578], [4.264, -3.166, 16.578], [0.609, -14.772, 16.578], [3.351, -11.079, 16.578], [6.092, -7.386, 16.578], [5.178, -15.3, 16.578], [7.92, -11.607, 16.578], [7.006, -19.521, 16.578], [2.132, -1.583, 15.679], [1.218, -9.496, 15.679], [3.96, -5.803, 15.679], [3.046, -13.717, 15.679], [5.787, -10.024, 15.679], [8.529, -6.331, 15.679], [4.874, -17.938, 15.679], [7.615, -14.245, 15.679], [10.356, -10.552, 15.679], [9.443, -18.465, 15.679], [-0.609, -5.276, 15.679], [-1.523, -13.19, 15.679], [0.0, 0.0, 14.692], [-0.914, -7.914, 14.692], [1.828, -4.221, 14.692], [0.914, -12.134, 14.692], [3.655, -8.441, 14.692], [6.397, -4.748, 14.692], [2.741, -16.355, 14.692], [5.483, -12.662, 14.692], [8.224, -8.969, 14.692], [7.31, -16.883, 14.692], [10.052, -13.19, 14.692], [9.138, -21.103, 14.692], [6.701, -22.158, 12.805], [7.615, -14.245, 12.805], [10.356, -10.552, 12.805], [9.443, -18.465, 12.805], [-0.609, -5.276, 12.805], [2.132, -1.583, 12.805], [-1.523, -13.19, 12.805], [1.218, -9.496, 12.805], [3.96, -5.803, 12.805], [3.046, -13.717, 12.805], [5.787, -10.024, 12.805], [4.874, -17.938, 12.805], [0.0, 0.0, 11.86], [-0.914, -7.914, 11.86], [1.828, -4.221, 11.86], [0.914, -12.134, 11.86], [3.655, -8.441, 11.86], [6.397, -4.748, 11.86], [2.741, -16.355, 11.86], [5.483, -12.662, 11.86], [8.224, -8.969, 11.86], [7.31, -16.883, 11.86], [10.052, -13.19, 11.86], [9.138, -21.103, 11.86], [10.661, -7.914, 10.851], [9.747, -15.828, 10.851], [-0.305, -2.638, 10.851], [-1.218, -10.552, 10.851], [1.523, -6.859, 10.851], [4.264, -3.166, 10.851], [0.609, -14.772, 10.851], [3.351, -11.079, 10.851], [6.092, -7.386, 10.851], [5.178, -15.3, 10.851], [7.92, -11.607, 10.851], [7.006, -19.521, 10.851], [6.397, -4.748, 8.998], [5.483, -12.662, 8.998], [8.224, -8.969, 8.998], [7.31, -16.883, 8.998], [10.052, -13.19, 8.998], [0.0, 0.0, 8.998], [9.138, -21.103, 8.998], [-0.914, -7.914, 8.998], [1.828, -4.221, 8.998], [0.914, -12.134, 8.998], [3.655, -8.441, 8.998], [2.741, -16.355, 8.998], [10.661, -7.914, 8.022], [9.747, -15.828, 8.022], [-0.305, -2.638, 8.022], [-1.218, -10.552, 8.022], [1.523, -6.859, 8.022], [4.264, -3.166, 8.022], [0.609, -14.772, 8.022], [3.351, -11.079, 8.022], [6.092, -7.386, 8.022], [5.178, -15.3, 8.022], [7.92, -11.607, 8.022], [7.006, -19.521, 8.022], [6.701, -22.158, 7.031], [7.615, -14.245, 7.031], [10.356, -10.552, 7.031], [9.443, -18.465, 7.031], [-0.609, -5.276, 7.031], [2.132, -1.583, 7.031], [-1.523, -13.19, 7.031], [1.218, -9.496, 7.031], [3.96, -5.803, 7.031], [3.046, -13.717, 7.031], [5.787, -10.024, 7.031], [4.874, -17.938, 7.031]]}}], "notes_on_the_results": {"notes": ["in the slab's own method the sheet's conduction edge lies at −0.03 eV from the Fermi level, so with 0.1 eV of smearing electrons enter that band and hold the Fermi level there; the electron barrier uses HSE06's edge with its spin–orbit shift, which lies at +0.23 eV from that one", "some of the sheet's atoms lie about a bond's length from the contact's, so mixed states may lie in its gap"]}, "run_times": ["starting structure from the learned potential PET-MAD, 2 runs (165 to 201 atoms): 54 to 77 s each on 16 vCPUs (AMD EPYC).", "r²SCAN+rVV10 relaxation in our DFT code, 2 runs (165 to 201 atoms): 1,405 to 2,651 s each on 60 vCPUs (AMD EPYC, Intel Xeon).", "r²SCAN+rVV10 single point in our DFT code, 2 runs (165 to 201 atoms): 290 to 546 s each on 60 vCPUs (Intel Xeon).", "r²SCAN+rVV10 single points on the whole and its two parts in our DFT code, 2 runs (165 to 201 atoms): 484 to 883 s each on 60 vCPUs (AMD EPYC, Intel Xeon)."]}